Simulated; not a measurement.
{"formula": "SnVO2", "space_group": "C2/m", "property": "Raman spectrum", "method": {"name": "harmonic modes at Γ, from force constants by displacements in r²SCAN+U", "program": "The DFT code, with our own scripts for the modes and their symmetries", "known_error": "In our tests on 8 metals, half of 23 measured Raman lines were met within 2.1%, but three were 13 to 15% off."}, "notes": ["Only a few kinds of bond are examined in naming a mode's motion, so it may also stretch others.", "The lines' areas aren't calculated.", "Scattering by magnons is left out.", "The k-points can move a metal's low modes far: in our tests a denser mesh raised one by half in one metal, and made a large imaginary one real in another.", "The values leave out spin–orbit coupling.", "The remaining notes are on the crystal's structure and ground state.", "r²SCAN+U can choose the wrong magnetic order, or give one to a crystal that really has none.", "With a U, an order of the d orbitals can distort a crystal far more than it really does."], "caution": "Some of these results are doubtful; see the notes after them.", "structure": {"cell": {"a": 5.449, "b": 3.032, "c": 6.816, "beta": 104.53}, "sites": [["Sn", "2a", 0, 0, 0], ["V", "2d", 0, 0.5, 0.5], ["O", "4i", 0.1125, 0, 0.347]], "relaxed_in": "r²SCAN+U (U = 1 eV on V)", "starting_structure": "a calculated one from the Alexandria database"}, "values": {"lines_allowed_by_symmetry": 3, "strongest_line_cm-1": null, "strongest_line_percent_of_area": null, "strongest_line_efficiency_1e-9_per_cm_per_sr": null, "total_efficiency_1e-9_per_cm_per_sr": null, "lines": [{"frequency_cm-1": 396, "symmetry": "Bg", "kinetic_energy_and_motion": "O 100%; stretches V–O"}, {"frequency_cm-1": 410, "symmetry": "Ag", "kinetic_energy_and_motion": "O 100%; stretches V–O"}, {"frequency_cm-1": 568, "symmetry": "Ag", "kinetic_energy_and_motion": "O 100%"}], "optical_modes_by_where_symmetry_allows_them": {"Raman": "2Ag + Bg", "infrared": "2Au + 4Bu"}}, "ground_state": {"method": "r²SCAN+U", "program": "dft", "energy_above_hull_meV_per_atom": 111, "magnetic_order": "antiferromagnetic", "kind_of_order_is_decided_in_this_method": false}, "notes_on_the_results": {"notes": ["In r²SCAN+U the crystal has no gap, so any laser would be in resonance.", "A separate calculation of its harmonic spectrum, by frozen waves, found no imaginary mode at its own wavevectors.", "The remaining notes are on the crystal's structure and ground state.", "The crystal's relaxation began in space group R-3m with 4 atoms in the primitive cell, and didn't keep that symmetry.", "The magnetic order is undecided, since the lowest states are too close to rank with confidence.", "The crystal comes out as a metal with its U, which suits insulators: a U favours moments, and an order of charges or orbitals that would open a gap can be missed."]}, "run_times": {"this_property": ["r²SCAN+U finite-difference Γ-point phonons with their ground state (8 atoms, 864 k-points, spin-polarised): 14 min on 16 vCPUs (AMD EPYC)."]}}